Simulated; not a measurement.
{"defect": "a vacancy of O", "place": "4.5 Å into the amorphous Si₂N₂O from interface 1, Si(001) under Si₂N₂O", "stack": "Si₂N₂O on Si(001)", "series": ["the O vacancy in a stack of Si₂N₂O on Si(001), by its depth at interface 1, Si(001) under Si₂N₂O"], "model": "The clean cell has 244 atoms and is 11.5 × 11.5 Å in the plane. It repeats 18 Å of Si and 10 Å of amorphous Si₂N₂O, with no vacuum. In the plane the Si has r²SCAN's lattice constant (a = 5.444 Å). The film is one small, fully bonded network of about 2.9 g/cm³, which stands in for the glass. The channel's atoms with one, two and three bonds to O or N number 2, 6 and 1 at interface 1, and 2, 6 and 1 at interface 2. The cell is one of 48 networks that were annealed by switching bonds under a model of springs, with eight H atoms on chosen sorts of site. The learned potential PET-MAD relaxed the lowest, and r²SCAN chose among eight for a low energy, a clean gap, a small field in the channel and a usual density. The first choice broke bonds as it aged, and this is a later one. The cell was aged until 47 anneals and pushes with PET-MAD proposed nothing that r²SCAN put 0.01 eV lower. r²SCAN then relaxed its atoms and its period. A real interface has many local structures, and this is only one.", "method": "Plane-wave PAW DFT in our DFT code, with waves that fade out about a cutoff of 510 eV and end at 561, the one k-point (¼, ¼, ¼) and 0.01 eV of Gaussian smearing. The meta-GGA r²SCAN and the screened hybrid HSE06 each relaxed all the atoms, at a fixed lattice. The learned potential PET-MAD, which knows no charge, relaxed 48 starts near this site and proposed 14 forms. Rough neutral single points, and then the relaxed states' orbitals, suggested which charges could be stable with the Fermi level between about -1.6 and 2.7 eV on HSE06's scale below. No charge past ±4 was tried, nor past ±2 in a cell that differs from the clean one only by an O atom or an added H. r²SCAN relaxed the likeliest forms, and some that were built by rule, with the charge +2, +1 or 0. In each charge that it held, it also relaxed any new form among the lowest two that another learned potential found from those forms and 32 or more distortions. That search had two rounds, whose starts and forms are counted together, repeats included. The second had more and other distortions, and handed up to twice as many forms to r²SCAN. HSE06 relaxed the lowest of them and further starts, with the charge 0. Each charge's lowest state was then solved again, in every functional, with a free spin and a search for lower electronic states. A charge counts only if it stays at the defect. Its periodic images are removed by this study's own solution of Komsa and Pasquarello's model, with a Gaussian charge and a fitted dipole between layers of calculated permittivity, lined up at the far atoms. As a check, HSE06 relaxed each state again in a cell of twice the area, without that search. A layer's band edges are calculated apart, in the same functional on a k-mesh, and lined up by the potential at its inner atoms. They are the bulk material's, and lack a thin layer's confinement, though a monolayer's are those of the lone sheet. A crystal's have r²SCAN's shift from spin–orbit coupling, which nothing else has, and a glass's lie in the tails of its bands. No energy has vibrations or temperature.", "known_errors": "Against 10 measured levels of dangling bonds at Si and SiC under SiO₂, HSE06 was 0.58 eV off on average (28% of the gap). That failed our check, as it did no better between like cases than predicting no change. On Si its +1/0 levels were on average 0.31 eV too low (28%), and its 0/−1 levels 0.13 eV too high (12%). On SiC those of a C adatom over a second-layer C, which may not be the measured centre, were 2.01 eV too high (62%). Against 46 measured levels of main-group defects in bulk crystals, placed in the middle of such stacks' channels, HSE06 gave a value for 43, and was 0.13 eV off on average (7% of the gap). That missed our marks, but beat predicting no change between like cases. Against 24 measured levels of transition metals placed likewise, HSE06 was 0.18 eV off on average (13% of the gap). That passed our check. Against 9 measured levels in insulators, which are less surely assigned, HSE06 gave a value for 7, and was 0.54 eV off on average (8% of the insulator's calculated gap), mostly too low. That missed our marks, but beat predicting no change between like cases. Against 36 measured valence offsets at insulators, HSE06 was 0.73 eV off on average (36% of their size), mostly too low. That missed our marks, but beat predicting no change between like cases. HSE06's isotropic hyperfine couplings were a median of 22% from 9 measured ones. That missed our marks, but beat predicting no change between like cases. A 4×4 k-mesh moved r²SCAN's formation energies of seven defects by up to 0.03 eV (about 1%) in a stack on Si that is 12 Å wide, and a Si vacancy's by 0.18 eV (about 5%) in one of 11 Å. The search for forms had one round unless the method says two, and it can miss a lower one, above all in a glass. After one round, a harder search put some charge over 0.1 eV lower in r²SCAN in 18 of 70 random defects, by 0.55 eV on average (19% of those formation energies) and up to 1.3. After two, a third round did so in 8 of 50 others, by 0.47 eV on average (23% of those formation energies) and up to 1.0. A state with fewer than two unpaired electrons had our DFT code's light search for lower electronic states, and its standard one lowered none of 180 such states. In 139 defects, VASP's r²SCAN levels on the same structures differed by 0.02 eV on average (0.8% of the first layer's HSE06 gap).", "notes": ["Other charges were tried only in r²SCAN, which gave none that HSE06 took up. This cell can't show a shallow level.", "The defect may have further levels in its own layer's wider gap, since a charge whose orbital lies in the bands of Si can't be kept on it here."], "conventions": "Edges, levels and orbitals count from each functional's own valence edge of Si, where that layer comes nearest to the defect. A formation energy has the Fermi level there, and exchanges atoms with O₂ molecules. Atoms keep their numbers in the clean stack. The near atoms' places count from the defect's centre, with z across the layers. Each is at its periodic image nearest that, so a bond may cross the cell's edge. An IAO charge is an atom's charge in our DFT code's intrinsic atomic orbitals.", "the_site_in_the_clean_stack_in_HSE06": {"atoms": [{"atom": "O228", "bonds_angstrom": ["Si 1.585", "Si 1.604"], "bond_angles_degrees": [149.0], "iao_charge": -0.93}], "distances_between_its_neighbours_angstrom": [3.07]}, "band_edges_eV": {"HSE06": {"Si": {"valence": 0.0, "conduction": 1.13}, "amorphous Si₂N₂O": {"valence": -1.66, "conduction": 3.35}}, "HISS": {"Si": {"valence": 0.0, "conduction": 1.41}, "amorphous Si₂N₂O": {"valence": -1.96, "conduction": 3.92}}, "TASK": {"Si": {"valence": 0.0, "conduction": 1.0}, "amorphous Si₂N₂O": {"valence": -1.54, "conduction": 3.76}}, "r²SCAN": {"Si": {"valence": 0.0, "conduction": 0.76}, "amorphous Si₂N₂O": {"valence": -1.3, "conduction": 2.77}}, "G₀W₀ from HSE06, in the bulk crystal, on HSE06's scale, with no like correction to the defect's levels": {"known_error": "G₀W₀'s edges aren't shown to be better than the hybrids'. It has no vertex terms or vibrations, its gap of Si is 1.41 eV, or 26% over the 1.12 measured at room temperature, and a start from r²SCAN made seven crystals' gaps 6 to 15% narrower.", "Si": {"valence": -0.55, "conduction": 0.86}}}, "lowest held charges as the Fermi level rises through the gap of Si": {"HSE06": ["0"], "HISS": ["0"], "TASK": ["0"], "r²SCAN": ["0"]}, "charge_states": [{"charge": "0", "formation_energy_eV": {"HSE06": 4.45, "HISS": 4.87, "r²SCAN": 4.64}, "in_HSE06": {"net_spin_moment_mu_B": 0, "atoms": [{"atom": "Si186", "bonds_angstrom": {"O222": 1.611, "N151": 1.716, "N141": 1.719, "Si219": 2.382}, "bond_angles_degrees": [103.7, 103.7, 105.0, 107.3, 113.5, 121.9], "iao_charge": 1.2, "iao_charge_in_the_clean_stack": 1.66}, {"atom": "Si219", "bonds_angstrom": {"N122": 1.714, "N171": 1.725, "N167": 1.735, "Si186": 2.382}, "bond_angles_degrees": [99.4, 101.5, 110.3, 114.9, 115.0, 116.3], "iao_charge": 1.13, "iao_charge_in_the_clean_stack": 1.6}], "distances_across_the_defect_angstrom": {"Si186–Si219": 2.38}, "new_bonds_angstrom": {"Si186–Si219": 2.38}, "largest_move_of_a_host_atom_angstrom": {"within 5 Å": 0.39, "beyond": 0.11}, "included_correction_for_periodic_images_eV": 0.0, "near_atoms_angstrom": {"Si186": [-0.88, -0.87, -0.32], "Si219": [1.21, 0.0, 0.43], "N167": [1.33, 1.73, 0.53], "O222": [-2.28, -0.23, 0.14], "N122": [2.28, -0.6, -0.76], "N141": [-0.95, -1.09, -2.03], "N151": [-0.92, -2.45, 0.33], "N171": [1.62, -0.41, 2.06], "N126": [-1.44, 1.97, 1.26], "Si179": [0.22, 2.43, 1.58], "Si199": [-0.26, 0.16, -3.01], "H172": [1.42, -1.33, 2.42], "H168": [2.26, 2.12, 0.44], "H176": [-1.89, -1.07, 2.26], "Si193": [-2.78, 0.9, 1.17], "Si188": [1.88, -1.74, -2.02], "N146": [-0.22, 1.87, -2.72]}}, "change of HSE06's formation energy in a cell of twice the area, eV": 0.0}], "charges_tried_and_not_held": {"r²SCAN": {"+2": "a hole lay in the stack's own filled states, wholly or in part", "+1": "a hole lay in the stack's own filled states, wholly or in part"}}, "agreement_of_the_functionals": {"formation_energies_of_one_sign": "1 of 1"}, "run_times": ["r²SCAN relaxation in our DFT code, 8 runs (243 to 244 atoms): 43 to 874 s each on 16 vCPUs (AMD EPYC, Intel Xeon).", "search of the defect's forms with the learned potential PET-MAD, 2 runs (243 atoms): 298 to 392 s each on 16 vCPUs (AMD EPYC, Intel Xeon).", "r²SCAN single point with a search for lower states in our DFT code, 2 runs (243 to 244 atoms): 87 to 106 s each on 16 vCPUs (AMD EPYC).", "r²SCAN rough single points on the proposed forms in our DFT code, 4 runs (243 atoms): 54 to 112 s each on 16 vCPUs (AMD EPYC, AMD EPYC 9755).", "relaxations with a learned potential, and not DFT, 2 runs (243 atoms): 8 to 12 s each on one shared H100.", "HSE06 relaxation in our DFT code, 2 runs (243 to 244 atoms): 242 to 251 s each on 16 vCPUs (AMD EPYC).", "HSE06 single point with a search for lower states in our DFT code, 2 runs (243 to 244 atoms): 364 to 871 s each on 32 vCPUs (AMD EPYC, Intel Xeon).", "HISS single point with a search for lower states in our DFT code, 2 runs (243 to 244 atoms): 365 to 931 s each on 32 vCPUs (AMD EPYC, AMD EPYC 9755).", "TASK single point with a search for lower states in our DFT code, 2 runs (243 to 244 atoms): 93 to 122 s each on 16 vCPUs (AMD EPYC).", "HSE06 relaxation in our DFT code (488 atoms): 35 s on one H200.", "HSE06 relaxation in our DFT code (487 atoms): 952 s on 32 vCPUs (AMD EPYC 9755)."]}